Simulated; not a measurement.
{"formula": "Hf4Ti2Ge3C3", "space_group": "C2/c", "property": "relaxed structure and formation energy", "method": {"name": "r²SCAN", "program": "dft", "known_error": "On alloys and other crystals with few anions or none in our tests, it missed measured formation enthalpies by 0.05 eV per atom and volumes by 1.5% on average. Its competing phases and elements may have used any of our builds. Put on one zero, their energies agreed within 0.13 meV per atom in nine of ten, but about one magnetic run in fifty ended in another state."}, "notes": ["A learned potential took the relaxation's first steps, and DFT finished it. No distortion of lower symmetry was looked for, except any that an order of spins or orbitals brings, so the crystal may be unstable against one.", "The values with spin–orbit coupling rest on a further run, with no atom moved. All the others leave it out.", "The hull is built from a list of measured and predicted phases of these elements, in the same method. Most of those were relaxed by a learned potential and then loosely by DFT, which in a few left the potential's cell as it was.", "In our tests the cohesive energies of 22 transition metals missed by 0.4 eV per atom on average, and a compound carries its elements' errors in proportion.", "The states at the Fermi level are averaged over about 0.1 eV.", "A label such as Hf1 counts that element's sites, in the structure's order.", "Our list of phases has no other structure of this formula, so none was compared."], "structure": {"cell": {"a": 9.697, "b": 5.599, "c": 13.624, "beta": 103.78}, "sites": [["Hf", "8f", 0.1154, 0.0827, 0.0955], ["Hf", "8f", 0.2177, 0.0834, 0.4045], ["Ti", "8f", 0.0552, 0.4168, 0.9159], ["Ge", "4e", 0, 0.8781, 0.25], ["Ge", "8f", 0.1467, 0.437, 0.2497], ["C", "4c", 0.25, 0.25, 0], ["C", "8f", 0.0822, 0.2534, 0.5]], "relaxed_in": "r²SCAN", "before_relaxation": {"source": "a calculated one from the Open Quantum Materials Database", "space_group": "C2/c", "cell": {"a": 9.695, "b": 5.599, "c": 13.756, "beta": 103.6}, "sites": [["Hf", "8f", 0.115, 0.0828, 0.0945], ["Hf", "8f", 0.2183, 0.0832, 0.4055], ["Ti", "8f", 0.0551, 0.417, 0.9155], ["Ge", "4e", 0, 0.8806, 0.25], ["Ge", "8f", 0.1486, 0.4327, 0.2497], ["C", "4c", 0.25, 0.25, 0], ["C", "8f", 0.0822, 0.2532, 0.5]]}}, "values": {"formation_energy_eV_per_atom": -0.883, "energy_above_hull_meV_per_atom": 33, "cohesive_energy_eV_per_atom": 6.66, "band_gap_eV": 0.0, "states_at_fermi_level_per_eV_per_atom": 0.38, "unenhanced_sommerfeld_coefficient_mJ_per_K2_per_mol_of_atoms": 0.89, "density_g_per_cm3": 9.83, "volume_Å3_per_atom": 14.97, "magnetic_order": "none", "formation_energy_with_spin_orbit_eV_per_atom": -0.883, "band_gap_with_spin_orbit_eV": 0.0, "states_at_fermi_level_with_spin_orbit_per_eV_per_atom": 0.38, "dimensions_of_bonding": 3, "is_polar": false, "nearest_neighbours_Å": {"Ti–C": 2.16, "Hf–C": 2.25, "Ti–Ge": 2.74}, "neighbours": {"Hf1 and Hf2": "3 C at 2.25 to 2.27 Å, 3 Ge at 2.85 Å, 4 Ti at 3.02 to 3.24 Å and 5 Hf at 3.14 to 3.24 Å", "Ti": "3 C (2 at 2.16 and 1 at 2.17 Å), 3 Ge (1 at 2.74 and 2 at 2.75 Å), 1 Ti at 2.90 Å and 8 Hf (2 at 3.02, 3 at 3.23 and 3 at 3.24 Å)", "Ge1 and Ge2": "2 Ti at 2.74 to 2.75 Å, 4 Hf at 2.85 Å and 2 Ge at 2.85 Å", "C1": "2 Ti at 2.17 Å and 4 Hf at 2.25 Å [CTi₂Hf₄ octahedron, angles 86 to 94°]", "C2": "2 Ti at 2.16 Å and 4 Hf (2 at 2.26 and 2 at 2.27 Å) [CTi₂Hf₄ octahedron, angles 85 to 94°]"}, "lowest_mixture_of_other_formulas": [{"formula": "Hf3GeC2", "space_group": "P6_3/mmc", "share_of_atoms": 0.567, "formation_energy_eV_per_atom": -0.984, "structure_is_by_analogy": true}, {"formula": "Hf2Ti3Ge4", "space_group": "P2_1/c", "share_of_atoms": 0.225, "formation_energy_eV_per_atom": -0.816, "structure_is_from": "Alexandria"}, {"formula": "Ti3GeC2", "space_group": "P6_3/mmc", "share_of_atoms": 0.183, "formation_energy_eV_per_atom": -0.951, "structure_is_from": "the Materials Project"}, {"formula": "Ge", "share_of_atoms": 0.025}], "energy_above_that_mixture_meV_per_atom": 33}, "notes_on_the_results": {"notes": ["Through its 3 C, each Hf shares edges with 2 Hf and 1 Ti, and corners with 5 Hf (Hf–C–Hf 91 to 180°) and 4 Ti. Through its 3 C, Ti shares edges with 2 Hf and 1 Ti, and corners with 8 Hf and 1 Ti (Ti–C–Ti 180°). That count leaves out Ge.", "The formation energy is relative to hcp Hf, ω-Ti (lower in r²SCAN than its usual form), diamond Ge and graphite.", "No lower state came from starting with parallel or opposed spins."]}, "run_times": {"relaxation_and_ground_state": ["The learned potential PET-MAD, first guess at the structure, which DFT may not use (24 atoms): 10 s on 4 vCPUs (AMD EPYC).", "r²SCAN single point, 13 runs: from 12 s (24 atoms, 90 k-points, spin-polarised, light settings) to 1.7 min (48 atoms, 48 k-points, spin-polarised, light settings) on 16 vCPUs, summing to 9.4 min.", "r²SCAN relaxation, 2 runs (24 atoms): 46 s (120 k-points, 5 steps) and 95 s (240 k-points, 4 steps) on 16 vCPUs (Intel Xeon).", "r²SCAN single point with band energies (24 atoms, 144 k-points, bands at 164 k-points): 72 s on 16 vCPUs (Intel Xeon).", "r²SCAN single point with density of states (24 atoms, 54 k-points, 432-point k-mesh for the density of states): 17 s on 16 vCPUs (AMD EPYC).", "r²SCAN+SOC single point with density of states (24 atoms, 54 k-points, 432-point k-mesh for the density of states): 2.8 min on 16 vCPUs (Intel Xeon).", "Together these used 4.3 vCPU-hours."]}}